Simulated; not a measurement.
{"formula": "Y3Ag3HfSe8", "space_group": "R-3m", "property": "relaxed structure and formation energy", "method": {"name": "r²SCAN+rVV10", "program": "dft"}, "notes": ["A learned potential took the relaxation's first steps, and DFT finished it. No distortion of lower symmetry was looked for, except any that an order of spins or orbitals brings, so the crystal may be unstable against one.", "The values with spin–orbit coupling rest on a further run, with no atom moved. All the others leave it out.", "The hull is built from a list of measured and predicted phases of these elements, in the same method. Most of those were relaxed by a learned potential and then loosely by DFT, which in a few left the potential's cell as it was.", "In our tests the cohesive energies of 22 transition metals missed by 0.4 eV per atom on average, and a compound carries its elements' errors in proportion.", "A label such as Se1 counts that element's sites, in the structure's order.", "Our list of phases has no other structure of this formula, so none was compared.", "r²SCAN+rVV10 puts Cu's and Ag's filled d levels too high, so such a compound's gap is typically 0.6 to 1.1 eV too narrow, and can close.", "With spin–orbit coupling a gap in r²SCAN+rVV10 is usually too narrow, so it needn't be nearer the real one than the gap without."], "values": {"formation_energy_eV_per_atom": -1.404, "energy_above_hull_meV_per_atom": 50, "cohesive_energy_eV_per_atom": 4.79, "band_gap_eV": 1.53, "gap_is_direct": true, "least_direct_gap_eV": 1.53, "density_g_per_cm3": 6.24, "volume_Å3_per_atom": 24.85, "magnetic_order": "none", "formation_energy_with_spin_orbit_eV_per_atom": -1.401, "band_gap_with_spin_orbit_eV": 1.4, "least_direct_gap_with_spin_orbit_eV": 1.43, "dimensions_of_bonding": 3, "is_polar": false, "nearest_neighbours_Å": {"Hf–Se": 2.71, "Y–Se": 2.85, "Ag–Se": 2.86}, "neighbours": {"Ag": "6 Se (4 at 2.86 and 2 at 2.87 Å) [AgSe₆ octahedron, angles 85 to 95°]", "Y": "6 Se (2 at 2.85 and 4 at 2.86 Å) [YSe₆ octahedron, angles 83 to 97°]", "Hf": "6 Se at 2.71 Å [HfSe₆ octahedron]", "Se1": "3 Y at 2.85 Å and 3 Ag at 2.87 Å", "Se2": "1 Hf at 2.71 Å, 2 Y at 2.86 Å and 2 Ag at 2.86 Å"}, "lowest_mixture_of_other_formulas": [{"formula": "YAgSe2", "space_group": "P-42_1m", "share_of_atoms": 0.8, "formation_energy_eV_per_atom": -1.43, "structure_is_by_analogy": true}, {"formula": "HfSe2", "space_group": "P-3m1", "share_of_atoms": 0.2, "formation_energy_eV_per_atom": -1.545, "structure_is_from": "the Materials Project"}], "energy_above_that_mixture_meV_per_atom": 50}, "structure": {"cell": {"a": 8.133, "c": 19.52}, "sites": [["Ag", "9d", 0.5, 0, 0.5], ["Y", "9e", 0.5, 0, 0], ["Hf", "3a", 0, 0, 0], ["Se", "6c", 0, 0, 0.2508], ["Se", "18h", 0.1583, 0.8417, 0.0787]], "relaxed_in": "r²SCAN+rVV10", "before_relaxation": {"source": "a calculated one from the Alexandria database", "space_group": "R-3m", "cell": {"a": 8.196, "c": 19.9}, "sites": [["Ag", "9d", 0.5, 0, 0.5], ["Y", "9e", 0.5, 0, 0], ["Hf", "3a", 0, 0, 0], ["Se", "6c", 0, 0, 0.2513], ["Se", "18h", 0.1577, 0.8423, 0.0777]]}}, "notes_on_the_results": {"notes": ["Through its 6 Se, Ag shares edges with 4 Ag, 4 Y and 2 Hf, and corners with 6 Y. Through its 6 Se, Y shares edges with 4 Ag, 4 Y and 2 Hf, and corners with 6 Ag. Through its 6 Se, Hf shares edges with 6 Ag and 6 Y.", "The formation energy is relative to fcc Ag, hcp Y (ferromagnetic in r²SCAN+rVV10, unlike the real metal; the moments lower that metal by about 40 meV per Y atom), hcp Hf and trigonal Se.", "No moments survive from a start with parallel spins.", "The band gap is direct, at the zone-boundary point k = (0, 0, 1.5). The valence bands are as high at a point near k = (0.23, 0.23, 0), to within 0.01 eV. Here k is in the reciprocal axes of the conventional cell."], "on_the_method": {"known_error": "On compounds with a large volume per atom in our tests, it missed measured formation enthalpies by 0.06 eV per atom and volumes by 1.7% on average. Its competing phases and elements may have used any of our builds. Put on one zero, their energies agreed within 0.13 meV per atom in nine of ten, but about one magnetic run in fifty ended in another state."}}, "run_times": {"relaxation_and_ground_state": ["The learned potential PET-MAD, first guess at the structure, which DFT may not use (15 atoms): 16 s on 4 vCPUs (AMD EPYC).", "r²SCAN+rVV10 single point, 3 runs (15 atoms): from 9 s (16 k-points) to 20 s (5×5×5 k-mesh) on 4 vCPUs (AMD EPYC), summing to 44 s.", "r²SCAN+rVV10 relaxation (15 atoms, 3×3×3 k-mesh, 5 steps): 18 s on 4 vCPUs (AMD EPYC).", "r²SCAN+rVV10 single point with band energies, 2 runs (15 atoms, 3×3×3 k-mesh): 10 s (bands at 35 k-points) and 11 s (bands at 30 k-points) on 16 vCPUs (AMD EPYC).", "r²SCAN+rVV10+SOC single point with band energies, 2 runs (15 atoms, 16 k-points): 12 s (with a search for the band edges over many further k-points) and 14 s (bands at 8 k-points) on 16 vCPUs (AMD EPYC).", "Together these used 18 vCPU-minutes."]}}